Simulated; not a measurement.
{"material": "amorphous Hf₂Y₂O₇ on 4H-SiC", "family": "amorphous insulators on GaN and silicon carbide", "design": {"channel": "4H-SiC", "host": "Y", "guest": "Hf", "share": 0.5, "nitrogen": 0}, "what": "one periodic stack of amorphous Hf₂Y₂O₇ and 4H-SiC(0001), with two interfaces", "formula": "Hf16Y16C120H24O68Si120", "method": "Quenched from the melt with the learned potential PET-MAD, and partly relaxed in r²SCAN with the channel's inner planes held. The barriers use this stack's line-up, HSE06 edges for the channel, and dielectric-dependent PBE0 edges for the vibrating glass. The channel is two mirrored halves, whose backs are capped with hydrogen and face each other across a gap.", "check_against_measurements": {"summary": "Barriers for holes were compared with 18 photoemission values from three groups, mostly of simple oxides on GaN. A change of insulator within one group's values was 0.63 eV off, against 1.03 eV for predicting no change, but among the metal oxides alone it was hardly better than predicting no change. Barriers for electrons failed the same check (1.6 eV off, no better than no change), and oxynitrides, the interface's own dipole and the other properties are unchecked.", "properties": {"barrier for holes": {"bar": "missed, with an error in a change of 0.63 eV, where 0.5 was allowed and predicting no change gives 1.03", "least_change_taken_as_resolved": "0.65 eV"}}, "failed": {"barrier for electrons": "an error in a change of 1.63 eV, against a bar of 0.50 and 1.60 for predicting no change"}}, "known_limit": "Against 12 measured cases on GaN and SiC, ten of this method's conduction edges were within about 0.8 eV, as often high as low. MgO's was about 3 eV too low, and that of an oxide of Al and Ti 1.5 eV too high. So a change in the barrier for electrons between insulators was no better than predicting none.", "caveats": ["By our own rule, a cell is partly crystallised if its cations' strongest Bragg peak is over half a perfect crystal's. Glassy ones have 0.15 to 0.4 of it, and some lie between.", "The hybrid's gaps of these glasses can miss those of real films by about 2 eV either way. Silica's is 9.9 eV against a measured 8.9 (Afanas'ev and Stesmans, 2000), and MgO's barriers on GaN are 2.3 eV for holes and 0.1 for electrons, against a measured 1.2 and 2.8 (Supardan and colleagues, 2019)."], "against_photoemission": "This very pair wasn't compared. In the check's Al₂Hf₂O₇ on 4H-SiC, the insulator's conduction edge over the channel's valence edge is 0.24 eV below one group's measured value, and the barrier for holes is 1.01 eV above one group's measured value. In the check's HfO₂ on 4H-SiC, the insulator's conduction edge over the channel's valence edge is 0.23 eV above one group's measured value, and the barrier for holes is 0.57 eV above one group's measured value. This design may miss by another amount.", "quench_ps": 13.8, "partly_crystallised": false, "strongest_bragg_peak_of_the_cations": 0.378, "barriers_ev": {"electrons": 0.395, "holes": 2.653}, "r2scan_gap_at_one_k_point_ev": 2.873, "largest_force_left_ev_angstrom": 0.14, "structure_from_learned_potential": {"lattice_angstrom": [[9.228, 5.328, 0.0], [-9.228, 5.328, 0.0], [0.0, 0.0, 44.296]], "sites_fractional": [["Si", 0.0008, 0.5064, 0.6188], ["Si", 0.1717, 0.8431, 0.6188], ["Si", 0.0032, 0.0033, 0.6184], ["Si", 0.1683, 0.3373, 0.6196], ["Si", 0.3347, 0.6733, 0.6208], ["Si", 0.3352, 0.1734, 0.6178], ["Si", 0.5038, 0.5087, 0.6195], ["Si", 0.6659, 0.8391, 0.6196], ["Si", 0.5037, 0.0097, 0.6188], ["Si", 0.6673, 0.3439, 0.6178], ["Si", 0.8361, 0.6746, 0.6184], ["Si", 0.8357, 0.1696, 0.6184], ["C", 0.1694, 0.673, 0.6056], ["C", 0.3369, 0.0069, 0.6043], ["C", 0.1681, 0.1723, 0.6043], ["C", 0.3347, 0.5064, 0.6059], ["C", 0.4996, 0.8388, 0.6054], ["C", 0.4999, 0.3408, 0.604], ["C", 0.6683, 0.6737, 0.6048], ["C", 0.8338, 0.0021, 0.6047], ["C", 0.6698, 0.1741, 0.6047], ["C", 0.8364, 0.5074, 0.6042], ["C", 0.004, 0.8378, 0.604], ["C", 0.0023, 0.3388, 0.6051], ["Si", 0.1673, 0.6677, 0.5623], ["Si", 0.3339, 0.001, 0.5618], ["Si", 0.1668, 0.1679, 0.5619], ["Si", 0.3335, 0.5012, 0.5625], ["Si", 0.4996, 0.8339, 0.5623], ["Si", 0.4997, 0.3348, 0.5617], ["Si", 0.6668, 0.6679, 0.5621], ["Si", 0.833, 0.9998, 0.5621], ["Si", 0.667, 0.1677, 0.562], ["Si", 0.8341, 0.5013, 0.5618], ["Si", 0.0007, 0.8339, 0.5618], ["Si", 0.0004, 0.3342, 0.5622], ["C", 0.1667, 0.5, 0.5477], ["C", 0.3333, 0.8333, 0.5477], ["C", 0.1667, 1.0, 0.5477], ["C", 0.3333, 0.3333, 0.5477], ["C", 0.5, 0.6667, 0.5477], ["C", 0.5, 0.1667, 0.5477], ["C", 0.6667, 0.5, 0.5477], ["C", 0.8333, 0.8333, 0.5477], ["C", 0.6667, 1.0, 0.5477], ["C", 0.8333, 0.3333, 0.5477], ["C", 0.0, 0.6667, 0.5477], ["C", 0.0, 0.1667, 0.5477], ["Si", 0.1667, 0.5, 0.505], ["Si", 0.3333, 0.8333, 0.505], ["Si", 0.1667, 1.0, 0.505], ["Si", 0.3333, 0.3333, 0.505], ["Si", 0.5, 0.6667, 0.505], ["Si", 0.5, 0.1667, 0.505], ["Si", 0.6667, 0.5, 0.505], ["Si", 0.8333, 0.8333, 0.505], ["Si", 0.6667, 1.0, 0.505], ["Si", 0.8333, 0.3333, 0.505], ["Si", 0.0, 0.6667, 0.505], ["Si", 0.0, 0.1667, 0.505], ["C", 0.1667, 0.6667, 0.4907], ["C", 0.3333, 0.0, 0.4907], ["C", 0.1667, 0.1667, 0.4907], ["C", 0.3333, 0.5, 0.4907], ["C", 0.5, 0.8333, 0.4907], ["C", 0.5, 0.3333, 0.4907], ["C", 0.6667, 0.6667, 0.4907], ["C", 0.8333, 0.0, 0.4907], ["C", 0.6667, 0.1667, 0.4907], ["C", 0.8333, 0.5, 0.4907], ["C", 0.0, 0.8333, 0.4907], ["C", 0.0, 0.3333, 0.4907], ["Si", 0.1667, 0.6667, 0.4481], ["Si", 0.3333, 0.0, 0.4481], ["Si", 0.1667, 0.1667, 0.4481], ["Si", 0.3333, 0.5, 0.4481], ["Si", 0.5, 0.8333, 0.4481], ["Si", 0.5, 0.3333, 0.4481], ["Si", 0.6667, 0.6667, 0.4481], ["Si", 0.8333, 0.0, 0.4481], ["Si", 0.6667, 0.1667, 0.4481], ["Si", 0.8333, 0.5, 0.4481], ["Si", 0.0, 0.8333, 0.4481], ["Si", 0.0, 0.3333, 0.4481], ["C", 1.0, 0.5, 0.4341], ["C", 0.1667, 0.8333, 0.4341], ["C", 0.0, 0.0, 0.4341], ["C", 0.1667, 0.3333, 0.4341], ["C", 0.3333, 0.6667, 0.4341], ["C", 0.3333, 0.1667, 0.4341], ["C", 0.5, 0.5, 0.4341], ["C", 0.6667, 0.8333, 0.4341], ["C", 0.5, 1.0, 0.4341], ["C", 0.6667, 0.3333, 0.4341], ["C", 0.8333, 0.6667, 0.4341], ["C", 0.8333, 0.1667, 0.4341], ["Si", 1.0, 0.5, 0.3913], ["Si", 0.1667, 0.8333, 0.3913], ["Si", 0.0, 0.0, 0.3913], ["Si", 0.1667, 0.3333, 0.3913], ["Si", 0.3333, 0.6667, 0.3913], ["Si", 0.3333, 0.1667, 0.3913], ["Si", 0.5, 0.5, 0.3913], ["Si", 0.6667, 0.8333, 0.3913], ["Si", 0.5, 1.0, 0.3913], ["Si", 0.6667, 0.3333, 0.3913], ["Si", 0.8333, 0.6667, 0.3913], ["Si", 0.8333, 0.1667, 0.3913], ["C", 0.1667, 0.6667, 0.3771], ["C", 0.3333, 0.0, 0.3771], ["C", 0.1667, 0.1667, 0.3771], ["C", 0.3333, 0.5, 0.3771], ["C", 0.5, 0.8333, 0.3771], ["C", 0.5, 0.3333, 0.3771], ["C", 0.6667, 0.6667, 0.3771], ["C", 0.8333, 0.0, 0.3771], ["C", 0.6667, 0.1667, 0.3771], ["C", 0.8333, 0.5, 0.3771], ["C", 0.0, 0.8333, 0.3771], ["C", 0.0, 0.3333, 0.3771], ["H", 0.1667, 0.6667, 0.3529], ["H", 0.3333, 0.0, 0.3529], ["H", 0.1667, 0.1667, 0.3529], ["H", 0.3333, 0.5, 0.3529], ["H", 0.5, 0.8333, 0.3529], ["H", 0.5, 0.3333, 0.3529], ["H", 0.6667, 0.6667, 0.3529], ["H", 0.8333, 0.0, 0.3529], ["H", 0.6667, 0.1667, 0.3529], ["H", 0.8333, 0.5, 0.3529], ["H", 0.0, 0.8333, 0.3529], ["H", 0.0, 0.3333, 0.3529], ["Si", 0.9909, 0.4948, 0.9995], ["Si", 0.1589, 0.8223, 0.9997], ["Si", 0.005, 0.9992, 0.9994], ["Si", 0.1644, 0.333, 0.9995], ["Si", 0.3285, 0.6635, 0.0017], ["Si", 0.333, 0.1693, 0.0], ["Si", 0.4976, 0.5021, 0.0005], ["Si", 0.6663, 0.8322, 0.9996], ["Si", 0.4961, 0.999, 0.9992], ["Si", 0.6641, 0.3312, 0.9988], ["Si", 0.8289, 0.6627, 0.9993], ["Si", 0.8292, 0.1639, 0.9977], ["C", 0.1606, 0.66, 0.0149], ["C", 0.3286, 0.997, 0.0128], ["C", 0.1664, 0.1674, 0.0141], ["C", 0.3304, 0.4981, 0.015], ["C", 0.499, 0.8337, 0.0134], ["C", 0.5, 0.3344, 0.0137], ["C", 0.6654, 0.6667, 0.0141], ["C", 0.8344, 0.9997, 0.0126], ["C", 0.6635, 0.1644, 0.0132], ["C", 0.8276, 0.4972, 0.0141], ["C", 0.9962, 0.8289, 0.0139], ["C", 0.9954, 0.3295, 0.013], ["Si", 0.1651, 0.6652, 0.057], ["Si", 0.3325, 0.9995, 0.0563], ["Si", 0.1666, 0.1669, 0.0567], ["Si", 0.3326, 0.4993, 0.0572], ["Si", 0.5002, 0.8339, 0.0566], ["Si", 0.5003, 0.3337, 0.0566], ["Si", 0.6667, 0.6668, 0.0568], ["Si", 0.8338, 0.0003, 0.0561], ["Si", 0.6663, 0.1664, 0.0563], ["Si", 0.8322, 0.4996, 0.0566], ["Si", 0.9991, 0.8323, 0.0566], ["Si", 0.999, 0.3324, 0.0562], ["C", 0.1667, 0.5, 0.0709], ["C", 0.3333, 0.8333, 0.0709], ["C", 0.1667, 1.0, 0.0709], ["C", 0.3333, 0.3333, 0.0709], ["C", 0.5, 0.6667, 0.0709], ["C", 0.5, 0.1667, 0.0709], ["C", 0.6667, 0.5, 0.0709], ["C", 0.8333, 0.8333, 0.0709], ["C", 0.6667, 1.0, 0.0709], ["C", 0.8333, 0.3333, 0.0709], ["C", 0.0, 0.6667, 0.0709], ["C", 0.0, 0.1667, 0.0709], ["Si", 0.1667, 0.5, 0.1137], ["Si", 0.3333, 0.8333, 0.1137], ["Si", 0.1667, 1.0, 0.1137], ["Si", 0.3333, 0.3333, 0.1137], ["Si", 0.5, 0.6667, 0.1137], ["Si", 0.5, 0.1667, 0.1137], ["Si", 0.6667, 0.5, 0.1137], ["Si", 0.8333, 0.8333, 0.1137], ["Si", 0.6667, 1.0, 0.1137], ["Si", 0.8333, 0.3333, 0.1137], ["Si", 0.0, 0.6667, 0.1137], ["Si", 0.0, 0.1667, 0.1137], ["C", 0.1667, 0.6667, 0.1279], ["C", 0.3333, 0.0, 0.1279], ["C", 0.1667, 0.1667, 0.1279], ["C", 0.3333, 0.5, 0.1279], ["C", 0.5, 0.8333, 0.1279], ["C", 0.5, 0.3333, 0.1279], ["C", 0.6667, 0.6667, 0.1279], ["C", 0.8333, 0.0, 0.1279], ["C", 0.6667, 0.1667, 0.1279], ["C", 0.8333, 0.5, 0.1279], ["C", 0.0, 0.8333, 0.1279], ["C", 0.0, 0.3333, 0.1279], ["Si", 0.1667, 0.6667, 0.1705], ["Si", 0.3333, 0.0, 0.1705], ["Si", 0.1667, 0.1667, 0.1705], ["Si", 0.3333, 0.5, 0.1705], ["Si", 0.5, 0.8333, 0.1705], ["Si", 0.5, 0.3333, 0.1705], ["Si", 0.6667, 0.6667, 0.1705], ["Si", 0.8333, 0.0, 0.1705], ["Si", 0.6667, 0.1667, 0.1705], ["Si", 0.8333, 0.5, 0.1705], ["Si", 0.0, 0.8333, 0.1705], ["Si", 0.0, 0.3333, 0.1705], ["C", 1.0, 0.5, 0.1846], ["C", 0.1667, 0.8333, 0.1846], ["C", 0.0, 0.0, 0.1846], ["C", 0.1667, 0.3333, 0.1846], ["C", 0.3333, 0.6667, 0.1846], ["C", 0.3333, 0.1667, 0.1846], ["C", 0.5, 0.5, 0.1846], ["C", 0.6667, 0.8333, 0.1846], ["C", 0.5, 1.0, 0.1846], ["C", 0.6667, 0.3333, 0.1846], ["C", 0.8333, 0.6667, 0.1846], ["C", 0.8333, 0.1667, 0.1846], ["Si", 1.0, 0.5, 0.2274], ["Si", 0.1667, 0.8333, 0.2274], ["Si", 0.0, 0.0, 0.2274], ["Si", 0.1667, 0.3333, 0.2274], ["Si", 0.3333, 0.6667, 0.2274], ["Si", 0.3333, 0.1667, 0.2274], ["Si", 0.5, 0.5, 0.2274], ["Si", 0.6667, 0.8333, 0.2274], ["Si", 0.5, 1.0, 0.2274], ["Si", 0.6667, 0.3333, 0.2274], ["Si", 0.8333, 0.6667, 0.2274], ["Si", 0.8333, 0.1667, 0.2274], ["C", 0.1667, 0.6667, 0.2416], ["C", 0.3333, 0.0, 0.2416], ["C", 0.1667, 0.1667, 0.2416], ["C", 0.3333, 0.5, 0.2416], ["C", 0.5, 0.8333, 0.2416], ["C", 0.5, 0.3333, 0.2416], ["C", 0.6667, 0.6667, 0.2416], ["C", 0.8333, 0.0, 0.2416], ["C", 0.6667, 0.1667, 0.2416], ["C", 0.8333, 0.5, 0.2416], ["C", 0.0, 0.8333, 0.2416], ["C", 0.0, 0.3333, 0.2416], ["H", 0.1667, 0.6667, 0.2658], ["H", 0.3333, 0.0, 0.2658], ["H", 0.1667, 0.1667, 0.2658], ["H", 0.3333, 0.5, 0.2658], ["H", 0.5, 0.8333, 0.2658], ["H", 0.5, 0.3333, 0.2658], ["H", 0.6667, 0.6667, 0.2658], ["H", 0.8333, 0.0, 0.2658], ["H", 0.6667, 0.1667, 0.2658], ["H", 0.8333, 0.5, 0.2658], ["H", 0.0, 0.8333, 0.2658], ["H", 0.0, 0.3333, 0.2658], ["Y", 0.0034, 0.6967, 0.688], ["O", 0.5286, 0.7433, 0.7196], ["Y", 0.3697, 0.876, 0.8668], ["O", 0.3168, 0.7726, 0.9106], ["O", 0.7517, 0.1224, 0.8351], ["O", 0.1608, 0.7159, 0.8482], ["Hf", 0.5886, 0.9646, 0.8079], ["O", 0.3248, 0.6628, 0.9651], ["O", 0.6652, 0.3585, 0.6538], ["O", 0.3293, 0.0665, 0.761], ["Y", 0.3888, 0.3502, 0.6896], ["Y", 0.2345, 0.8109, 0.7508], ["O", 0.5336, 0.492, 0.7286], ["O", 0.8097, 0.1566, 0.9604], ["Hf", 0.4873, 0.2577, 0.8828], ["Hf", 0.1473, 0.4903, 0.6868], ["O", 0.838, 0.6836, 0.6551], ["O", 0.0211, 0.9946, 0.9627], ["O", 0.7399, 0.8802, 0.7966], ["Y", 0.7228, 0.2467, 0.6837], ["O", 0.535, 0.8374, 0.8451], ["Y", 0.747, 0.3201, 0.8198], ["O", 0.3166, 0.5083, 0.9133], ["Hf", 0.9024, 0.291, 0.7508], ["O", 0.9713, 0.4884, 0.963], ["O", 0.5086, 0.0166, 0.6563], ["Hf", 0.6915, 0.4805, 0.749], ["O", 0.2732, 0.1818, 0.906], ["O", 0.285, 0.1587, 0.8492], ["O", 0.653, 0.9593, 0.9072], ["Y", 0.3748, 0.5439, 0.7537], ["O", 0.2443, 0.6289, 0.7805], ["O", 0.5698, 0.3245, 0.8422], ["O", 0.0557, 0.7493, 0.787], ["O", 0.6994, 0.2983, 0.903], ["O", 0.0496, 0.9975, 0.7855], ["O", 0.8923, 0.5442, 0.8362], ["O", 0.338, 0.181, 0.9629], ["O", 0.4552, 0.0671, 0.8988], ["O", 0.6684, 0.8273, 0.9622], ["Y", 0.6881, 0.6862, 0.6903], ["O", 0.5453, 0.4202, 0.9117], ["O", 0.1826, 0.859, 0.6562], ["O", 0.6475, 0.8362, 0.6572], ["O", 0.6594, 0.047, 0.7123], ["O", 0.8378, 0.1648, 0.6552], ["Hf", 0.6572, 0.1293, 0.9309], ["O", 0.5944, 0.294, 0.7787], ["O", 0.1281, 0.8813, 0.8931], ["O", 0.2944, 0.3121, 0.7736], ["O", 0.4816, 0.1973, 0.7074], ["Y", 0.144, 0.5625, 0.9311], ["O", 0.3332, 0.6787, 0.6593], ["Hf", 0.085, 0.6099, 0.8086], ["Y", 0.392, 0.193, 0.8066], ["O", 0.1965, 0.1508, 0.707], ["O", 0.1747, 0.341, 0.9624], ["Hf", 0.5015, 0.8597, 0.6863], ["O", 0.1709, 0.3416, 0.6572], ["O", 0.945, 0.4155, 0.7875], ["Hf", 0.7635, 0.4935, 0.928], ["O", 0.1224, 0.885, 0.7174], ["Hf", 0.34, 0.3601, 0.9359], ["Y", 0.7226, 0.9307, 0.7466], ["O", 0.8131, 0.5988, 0.7154], ["O", 0.9619, 0.325, 0.7051], ["O", 0.0108, 0.003, 0.6544], ["O", 0.9445, 0.0333, 0.8941], ["O", 0.8084, 0.6815, 0.9003], ["Hf", 0.1183, 0.044, 0.8758], ["O", 0.8184, 0.6556, 0.9615], ["O", 0.6674, 0.3271, 0.9612], ["O", 0.1401, 0.6299, 0.7152], ["O", 0.1528, 0.803, 0.9632], ["O", 0.4517, 0.0267, 0.8225], ["O", 0.4917, 0.5093, 0.9636], ["Hf", 0.2838, 0.0206, 0.6896], ["O", 0.008, 0.5165, 0.6564], ["O", 0.2673, 0.4445, 0.7143], ["O", 0.5108, 0.5197, 0.6566], ["Hf", 0.1622, 0.1296, 0.7528], ["O", 0.9454, 0.8607, 0.846], ["Y", 0.7585, 0.964, 0.8643], ["Y", 0.2818, 0.9804, 0.9354], ["Hf", 0.9667, 0.6851, 0.8719], ["O", 0.7425, 0.3213, 0.7326], ["O", 0.8321, 0.896, 0.7108], ["Hf", 0.8963, 0.8157, 0.8012], ["O", 0.7534, 0.6296, 0.7802], ["O", 0.9759, 0.1494, 0.7453], ["O", 0.7274, 0.1329, 0.7725], ["O", 0.9579, 0.5529, 0.9043], ["O", 0.3814, 0.9205, 0.7113], ["O", 0.3353, 0.1729, 0.6547], ["Hf", 0.5393, 0.1171, 0.7452], ["Y", 0.8534, 0.8631, 0.9339], ["O", 0.486, 0.9149, 0.7662], ["Y", 0.968, 0.1085, 0.6894], ["Y", 0.4805, 0.7301, 0.9297], ["O", 0.4926, 0.0054, 0.9607]]}, "structure_after_r2scan": {"lattice_angstrom": [[9.228, 5.328, 0.0], [-9.228, 5.328, 0.0], [0.0, 0.0, 44.296]], "sites_fractional": [["Si", 0.9991, 0.5031, 0.6189], ["Si", 0.1696, 0.8381, 0.6189], ["Si", 0.0025, 0.9997, 0.618], ["Si", 0.1675, 0.3337, 0.6194], ["Si", 0.3334, 0.6686, 0.621], ["Si", 0.3349, 0.1689, 0.6177], ["Si", 0.5021, 0.5036, 0.6191], ["Si", 0.6662, 0.835, 0.6195], ["Si", 0.5016, 0.0047, 0.6196], ["Si", 0.6668, 0.3396, 0.6183], ["Si", 0.8352, 0.6704, 0.6183], ["Si", 0.8345, 0.1656, 0.6183], ["C", 0.1684, 0.6693, 0.6058], ["C", 0.3356, 0.0025, 0.6046], ["C", 0.1681, 0.1693, 0.6044], ["C", 0.3338, 0.5029, 0.6059], ["C", 0.4991, 0.8354, 0.606], ["C", 0.4997, 0.3367, 0.6042], ["C", 0.6675, 0.6697, 0.6049], ["C", 0.8334, 0.9991, 0.6045], ["C", 0.6679, 0.1697, 0.6052], ["C", 0.8348, 0.5035, 0.6043], ["C", 0.0028, 0.8342, 0.604], ["C", 0.0012, 0.3356, 0.6054], ["Si", 0.1671, 0.6671, 0.5624], ["Si", 0.3337, 0.0002, 0.5619], ["Si", 0.167, 0.1674, 0.5619], ["Si", 0.3332, 0.5006, 0.5625], ["Si", 0.4994, 0.8334, 0.5625], ["Si", 0.4998, 0.334, 0.5618], ["Si", 0.6668, 0.6673, 0.5621], ["Si", 0.8329, 0.9992, 0.562], ["Si", 0.6666, 0.1669, 0.5622], ["Si", 0.8338, 0.5006, 0.5619], ["Si", 0.0006, 0.8331, 0.5618], ["Si", 0.0003, 0.3337, 0.5622], ["C", 0.1667, 0.5, 0.5477], ["C", 0.3333, 0.8333, 0.5477], ["C", 0.1667, 1.0, 0.5477], ["C", 0.3333, 0.3333, 0.5477], ["C", 0.5, 0.6667, 0.5477], ["C", 0.5, 0.1667, 0.5477], ["C", 0.6667, 0.5, 0.5477], ["C", 0.8333, 0.8333, 0.5477], ["C", 0.6667, 1.0, 0.5477], ["C", 0.8333, 0.3333, 0.5477], ["C", 0.0, 0.6667, 0.5477], ["C", 0.0, 0.1667, 0.5477], ["Si", 0.1667, 0.5, 0.505], ["Si", 0.3333, 0.8333, 0.505], ["Si", 0.1667, 1.0, 0.505], ["Si", 0.3333, 0.3333, 0.505], ["Si", 0.5, 0.6667, 0.505], ["Si", 0.5, 0.1667, 0.505], ["Si", 0.6667, 0.5, 0.505], ["Si", 0.8333, 0.8333, 0.505], ["Si", 0.6667, 1.0, 0.505], ["Si", 0.8333, 0.3333, 0.505], ["Si", 0.0, 0.6667, 0.505], ["Si", 0.0, 0.1667, 0.505], ["C", 0.1667, 0.6667, 0.4907], ["C", 0.3333, 0.0, 0.4907], ["C", 0.1667, 0.1667, 0.4907], ["C", 0.3333, 0.5, 0.4907], ["C", 0.5, 0.8333, 0.4907], ["C", 0.5, 0.3333, 0.4907], ["C", 0.6667, 0.6667, 0.4907], ["C", 0.8333, 0.0, 0.4907], ["C", 0.6667, 0.1667, 0.4907], ["C", 0.8333, 0.5, 0.4907], ["C", 0.0, 0.8333, 0.4907], ["C", 0.0, 0.3333, 0.4907], ["Si", 0.1667, 0.6667, 0.4481], ["Si", 0.3333, 0.0, 0.4481], ["Si", 0.1667, 0.1667, 0.4481], ["Si", 0.3333, 0.5, 0.4481], ["Si", 0.5, 0.8333, 0.4481], ["Si", 0.5, 0.3333, 0.4481], ["Si", 0.6667, 0.6667, 0.4481], ["Si", 0.8333, 0.0, 0.4481], ["Si", 0.6667, 0.1667, 0.4481], ["Si", 0.8333, 0.5, 0.4481], ["Si", 0.0, 0.8333, 0.4481], ["Si", 0.0, 0.3333, 0.4481], ["C", 1.0, 0.5, 0.4341], ["C", 0.1667, 0.8333, 0.4341], ["C", 0.0, 0.0, 0.4341], ["C", 0.1667, 0.3333, 0.4341], ["C", 0.3333, 0.6667, 0.4341], ["C", 0.3333, 0.1667, 0.4341], ["C", 0.5, 0.5, 0.4341], ["C", 0.6667, 0.8333, 0.4341], ["C", 0.5, 1.0, 0.4341], ["C", 0.6667, 0.3333, 0.4341], ["C", 0.8333, 0.6667, 0.4341], ["C", 0.8333, 0.1667, 0.4341], ["Si", 1.0, 0.5, 0.3913], ["Si", 0.1667, 0.8333, 0.3913], ["Si", 0.0, 0.0, 0.3913], ["Si", 0.1667, 0.3333, 0.3913], ["Si", 0.3333, 0.6667, 0.3913], ["Si", 0.3333, 0.1667, 0.3913], ["Si", 0.5, 0.5, 0.3913], ["Si", 0.6667, 0.8333, 0.3913], ["Si", 0.5, 1.0, 0.3913], ["Si", 0.6667, 0.3333, 0.3913], ["Si", 0.8333, 0.6667, 0.3913], ["Si", 0.8333, 0.1667, 0.3913], ["C", 0.1667, 0.6667, 0.3771], ["C", 0.3333, 0.0, 0.3771], ["C", 0.1667, 0.1667, 0.3771], ["C", 0.3333, 0.5, 0.3771], ["C", 0.5, 0.8333, 0.3771], ["C", 0.5, 0.3333, 0.3771], ["C", 0.6667, 0.6667, 0.3771], ["C", 0.8333, 0.0, 0.3771], ["C", 0.6667, 0.1667, 0.3771], ["C", 0.8333, 0.5, 0.3771], ["C", 0.0, 0.8333, 0.3771], ["C", 0.0, 0.3333, 0.3771], ["H", 0.1667, 0.6667, 0.3529], ["H", 0.3333, 0.0, 0.3529], ["H", 0.1667, 0.1667, 0.3529], ["H", 0.3333, 0.5, 0.3529], ["H", 0.5, 0.8333, 0.3529], ["H", 0.5, 0.3333, 0.3529], ["H", 0.6667, 0.6667, 0.3529], ["H", 0.8333, 0.0, 0.3529], ["H", 0.6667, 0.1667, 0.3529], ["H", 0.8333, 0.5, 0.3529], ["H", 0.0, 0.8333, 0.3529], ["H", 0.0, 0.3333, 0.3529], ["Si", 0.9935, 0.4965, 0.9995], ["Si", 0.1612, 0.8254, 0.0], ["Si", 0.0028, 0.9985, 0.9994], ["Si", 0.1687, 0.3321, 0.9986], ["Si", 0.3298, 0.6624, 0.0015], ["Si", 0.3331, 0.1648, 0.9993], ["Si", 0.4993, 0.5013, 0.0008], ["Si", 0.6678, 0.8307, 0.0003], ["Si", 0.5006, 0.9981, 0.9993], ["Si", 0.6666, 0.3322, 0.9997], ["Si", 0.8315, 0.6635, 0.0003], ["Si", 0.8316, 0.1629, 0.9985], ["C", 0.1626, 0.6613, 0.0145], ["C", 0.3324, 0.9967, 0.0128], ["C", 0.1676, 0.1659, 0.0136], ["C", 0.3319, 0.4975, 0.0149], ["C", 0.4999, 0.8319, 0.0135], ["C", 0.4993, 0.3323, 0.0135], ["C", 0.6665, 0.6653, 0.0145], ["C", 0.8344, 0.9989, 0.0134], ["C", 0.666, 0.1644, 0.0134], ["C", 0.8309, 0.4981, 0.0146], ["C", 0.9981, 0.8305, 0.0142], ["C", 0.9992, 0.3306, 0.0122], ["Si", 0.1653, 0.6653, 0.0569], ["Si", 0.3333, 0.9995, 0.0563], ["Si", 0.1669, 0.1668, 0.0564], ["Si", 0.3326, 0.499, 0.057], ["Si", 0.5002, 0.8335, 0.0566], ["Si", 0.4997, 0.3331, 0.0565], ["Si", 0.6668, 0.6664, 0.057], ["Si", 0.8337, 1.0, 0.0564], ["Si", 0.6665, 0.1661, 0.0564], ["Si", 0.833, 0.4999, 0.0569], ["Si", 0.9994, 0.8326, 0.0567], ["Si", 1.0, 0.3327, 0.056], ["C", 0.1667, 0.5, 0.0709], ["C", 0.3333, 0.8333, 0.0709], ["C", 0.1667, 1.0, 0.0709], ["C", 0.3333, 0.3333, 0.0709], ["C", 0.5, 0.6667, 0.0709], ["C", 0.5, 0.1667, 0.0709], ["C", 0.6667, 0.5, 0.0709], ["C", 0.8333, 0.8333, 0.0709], ["C", 0.6667, 1.0, 0.0709], ["C", 0.8333, 0.3333, 0.0709], ["C", 0.0, 0.6667, 0.0709], ["C", 0.0, 0.1667, 0.0709], ["Si", 0.1667, 0.5, 0.1137], ["Si", 0.3333, 0.8333, 0.1137], ["Si", 0.1667, 1.0, 0.1137], ["Si", 0.3333, 0.3333, 0.1137], ["Si", 0.5, 0.6667, 0.1137], ["Si", 0.5, 0.1667, 0.1137], ["Si", 0.6667, 0.5, 0.1137], ["Si", 0.8333, 0.8333, 0.1137], ["Si", 0.6667, 1.0, 0.1137], ["Si", 0.8333, 0.3333, 0.1137], ["Si", 0.0, 0.6667, 0.1137], ["Si", 0.0, 0.1667, 0.1137], ["C", 0.1667, 0.6667, 0.1279], ["C", 0.3333, 0.0, 0.1279], ["C", 0.1667, 0.1667, 0.1279], ["C", 0.3333, 0.5, 0.1279], ["C", 0.5, 0.8333, 0.1279], ["C", 0.5, 0.3333, 0.1279], ["C", 0.6667, 0.6667, 0.1279], ["C", 0.8333, 0.0, 0.1279], ["C", 0.6667, 0.1667, 0.1279], ["C", 0.8333, 0.5, 0.1279], ["C", 0.0, 0.8333, 0.1279], ["C", 0.0, 0.3333, 0.1279], ["Si", 0.1667, 0.6667, 0.1705], ["Si", 0.3333, 0.0, 0.1705], ["Si", 0.1667, 0.1667, 0.1705], ["Si", 0.3333, 0.5, 0.1705], ["Si", 0.5, 0.8333, 0.1705], ["Si", 0.5, 0.3333, 0.1705], ["Si", 0.6667, 0.6667, 0.1705], ["Si", 0.8333, 0.0, 0.1705], ["Si", 0.6667, 0.1667, 0.1705], ["Si", 0.8333, 0.5, 0.1705], ["Si", 0.0, 0.8333, 0.1705], ["Si", 0.0, 0.3333, 0.1705], ["C", 1.0, 0.5, 0.1846], ["C", 0.1667, 0.8333, 0.1846], ["C", 0.0, 0.0, 0.1846], ["C", 0.1667, 0.3333, 0.1846], ["C", 0.3333, 0.6667, 0.1846], ["C", 0.3333, 0.1667, 0.1846], ["C", 0.5, 0.5, 0.1846], ["C", 0.6667, 0.8333, 0.1846], ["C", 0.5, 1.0, 0.1846], ["C", 0.6667, 0.3333, 0.1846], ["C", 0.8333, 0.6667, 0.1846], ["C", 0.8333, 0.1667, 0.1846], ["Si", 1.0, 0.5, 0.2274], ["Si", 0.1667, 0.8333, 0.2274], ["Si", 0.0, 0.0, 0.2274], ["Si", 0.1667, 0.3333, 0.2274], ["Si", 0.3333, 0.6667, 0.2274], ["Si", 0.3333, 0.1667, 0.2274], ["Si", 0.5, 0.5, 0.2274], ["Si", 0.6667, 0.8333, 0.2274], ["Si", 0.5, 1.0, 0.2274], ["Si", 0.6667, 0.3333, 0.2274], ["Si", 0.8333, 0.6667, 0.2274], ["Si", 0.8333, 0.1667, 0.2274], ["C", 0.1667, 0.6667, 0.2416], ["C", 0.3333, 0.0, 0.2416], ["C", 0.1667, 0.1667, 0.2416], ["C", 0.3333, 0.5, 0.2416], ["C", 0.5, 0.8333, 0.2416], ["C", 0.5, 0.3333, 0.2416], ["C", 0.6667, 0.6667, 0.2416], ["C", 0.8333, 0.0, 0.2416], ["C", 0.6667, 0.1667, 0.2416], ["C", 0.8333, 0.5, 0.2416], ["C", 0.0, 0.8333, 0.2416], ["C", 0.0, 0.3333, 0.2416], ["H", 0.1667, 0.6667, 0.2658], ["H", 0.3333, 0.0, 0.2658], ["H", 0.1667, 0.1667, 0.2658], ["H", 0.3333, 0.5, 0.2658], ["H", 0.5, 0.8333, 0.2658], ["H", 0.5, 0.3333, 0.2658], ["H", 0.6667, 0.6667, 0.2658], ["H", 0.8333, 0.0, 0.2658], ["H", 0.6667, 0.1667, 0.2658], ["H", 0.8333, 0.5, 0.2658], ["H", 0.0, 0.8333, 0.2658], ["H", 0.0, 0.3333, 0.2658], ["Y", 0.998, 0.6966, 0.6893], ["O", 0.5395, 0.7309, 0.7186], ["Y", 0.3665, 0.8495, 0.8662], ["O", 0.3233, 0.7555, 0.9117], ["O", 0.7474, 0.0883, 0.8347], ["O", 0.1619, 0.6799, 0.8478], ["Hf", 0.5814, 0.9297, 0.8081], ["O", 0.3246, 0.6563, 0.9649], ["O", 0.6654, 0.3498, 0.6545], ["O", 0.3144, 0.0245, 0.7638], ["Y", 0.3691, 0.3389, 0.6881], ["Y", 0.2341, 0.7814, 0.7516], ["O", 0.5175, 0.4636, 0.7273], ["O", 0.8168, 0.1515, 0.9611], ["Hf", 0.5391, 0.2557, 0.8878], ["Hf", 0.139, 0.4819, 0.6865], ["O", 0.8371, 0.6757, 0.6551], ["O", 0.0091, 0.9953, 0.9628], ["O", 0.7187, 0.8354, 0.7992], ["Y", 0.7184, 0.233, 0.684], ["O", 0.5309, 0.8077, 0.8462], ["Y", 0.738, 0.2834, 0.8185], ["O", 0.3289, 0.4899, 0.912], ["Hf", 0.899, 0.2628, 0.7505], ["O", 0.976, 0.4945, 0.9623], ["O", 0.501, 0.0075, 0.6577], ["Hf", 0.6695, 0.4379, 0.7466], ["O", 0.3142, 0.1826, 0.9004], ["O", 0.1933, 0.1038, 0.8344], ["O", 0.6763, 0.9262, 0.9075], ["Y", 0.3558, 0.4901, 0.7564], ["O", 0.2366, 0.5932, 0.7807], ["O", 0.5563, 0.2842, 0.8443], ["O", 0.046, 0.7126, 0.7878], ["O", 0.7287, 0.2832, 0.9065], ["O", 0.974, 0.9155, 0.7713], ["O", 0.8881, 0.5071, 0.8373], ["O", 0.3366, 0.1673, 0.9617], ["O", 0.4832, 0.0497, 0.8994], ["O", 0.6701, 0.8246, 0.963], ["Y", 0.6798, 0.664, 0.6898], ["O", 0.5727, 0.4165, 0.915], ["O", 0.1795, 0.8497, 0.6566], ["O", 0.6503, 0.8287, 0.6571], ["O", 0.6672, 0.0288, 0.7129], ["O", 0.834, 0.1564, 0.6551], ["Hf", 0.6704, 0.094, 0.9292], ["O", 0.5829, 0.256, 0.7786], ["O", 0.1565, 0.8752, 0.8866], ["O", 0.2761, 0.2606, 0.771], ["O", 0.4831, 0.1804, 0.7096], ["Y", 0.1524, 0.5334, 0.9305], ["O", 0.3316, 0.6698, 0.6597], ["Hf", 0.0779, 0.5731, 0.809], ["Y", 0.3782, 0.1587, 0.8064], ["O", 0.1925, 0.1333, 0.7056], ["O", 0.1869, 0.3403, 0.9613], ["Hf", 0.5076, 0.8456, 0.687], ["O", 0.1702, 0.3357, 0.6573], ["O", 0.9406, 0.3778, 0.7884], ["Hf", 0.8029, 0.4966, 0.9326], ["O", 0.1342, 0.8848, 0.7193], ["Hf", 0.3618, 0.3506, 0.9357], ["Y", 0.7456, 0.9073, 0.7477], ["O", 0.8017, 0.5715, 0.7157], ["O", 0.9583, 0.3125, 0.7049], ["O", 0.0098, 0.9962, 0.654], ["O", 0.9556, 0.0117, 0.8906], ["O", 0.8341, 0.6719, 0.9027], ["Hf", 0.1409, 0.046, 0.8748], ["O", 0.8254, 0.6576, 0.9627], ["O", 0.6764, 0.3364, 0.963], ["O", 0.1289, 0.6199, 0.7146], ["O", 0.1546, 0.8123, 0.9636], ["O", 0.445, 0.9965, 0.8236], ["O", 0.4942, 0.5094, 0.9636], ["Hf", 0.2968, 0.0118, 0.6884], ["O", 0.0043, 0.512, 0.6566], ["O", 0.2573, 0.4352, 0.7148], ["O", 0.5054, 0.5087, 0.6563], ["Hf", 0.1466, 0.0675, 0.7489], ["O", 0.9104, 0.8002, 0.844], ["Y", 0.7675, 0.9186, 0.8587], ["Y", 0.2978, 0.9599, 0.9333], ["Hf", 0.9747, 0.6672, 0.8706], ["O", 0.7388, 0.2935, 0.7336], ["O", 0.8413, 0.8728, 0.7089], ["Hf", 0.8723, 0.7574, 0.7993], ["O", 0.7243, 0.572, 0.7808], ["O", 0.9731, 0.1267, 0.743], ["O", 0.7239, 0.1004, 0.7727], ["O", 0.9803, 0.542, 0.9039], ["O", 0.3847, 0.9039, 0.7125], ["O", 0.3383, 0.1656, 0.6548], ["Hf", 0.5368, 0.0827, 0.7454], ["Y", 0.854, 0.8579, 0.9327], ["O", 0.4762, 0.8844, 0.7672], ["Y", 0.9595, 0.094, 0.6884], ["Y", 0.4869, 0.7087, 0.9307], ["O", 0.5044, 0.0003, 0.9606]]}, "definitions": "The barrier for holes is the channel's valence edge less the insulator's, and that for electrons is the insulator's conduction edge less the channel's. By our own rule, the glass's valence edge passes over one filled level for every 20 anions, which in oxides usually puts it 0.2 to 0.7 eV under the highest, and with nitrogen can put it further. Its conduction edge passes over up to as many empty levels that are spread over fewer than ten atoms.", "run_times": ["r²SCAN and HSE06 on the channel's crystal (8 atoms): 8 s on 16 vCPUs (Intel Xeon).", "melt, quench and vibrations of the glass with PET-MAD, 6 runs (99 atoms): 831 to 927 s each on 4 vCPUs (Intel Xeon).", "r²SCAN relaxation of the glass in the DFT code, 6 runs (99 atoms): 112 to 301 s each on 16 vCPUs (AMD EPYC, Intel Xeon).", "levels of the glass in the DFT code, once with HSE06 and twice with dielectric-dependent PBE0, 6 runs (99 atoms): 342 to 863 s each on 16 vCPUs (AMD EPYC, Intel Xeon).", "melt and quench of the insulator on the channel with PET-MAD, 10 runs (268 atoms): 1,264 to 1,493 s each on 16 vCPUs (AMD EPYC).", "r²SCAN relaxation of the stack in the DFT code, 10 runs (364 atoms): 239 to 1,013 s each on 16 vCPUs (AMD EPYC, Intel Xeon)."]}